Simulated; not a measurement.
{"formula": "YbAu2In", "space_group": "Fm-3m", "property": "orbital make-up of the electronic states", "method": {"name": "r²SCAN, with Löwdin's projections of the states", "program": "our DFT code", "known_error": "In our tests on 61 crystals, our DFT code and VASP agreed within 0.05 eV on a centre and 1 point on a share nine times in ten, but another choice of orbitals often changes a share by 10 to 60% of itself, and typically moves a centre by 0.1 eV, or by 0.3 for an early metal's d and 0.7 for a metal's p."}, "notes": ["Our DFT code projects the states on free atoms' orbitals, made orthogonal by Löwdin's method, and our own script averages over energy, so counts and shares are approximate.", "A shell's centre is the mean energy of the middle 80% of its filled states, over all its element's atoms, and its marks are the means around their 10% and 90% points. Its count includes its share of the bonds, so a formally empty shell has one too.", "Energies are from the Fermi level, and states are counted down to −12 eV, or −17 for Yb 5d, In 5s and In 5p. A shell may have gaps between its marks, so its centre is a mean and needn't be a level. Weight in a distant band can pull a mark far out, and the centre too.", "Densities of states are of both spins, and are converged to about 5%, except beside narrow peaks and in dips. Those at the Fermi level are averaged over about 0.1 eV, so beside a steep edge they take in its tail.", "The rest of the states lies in shells that aren't named, such as most elements' outer s, or in no orbital, as between the atoms. Most metals' empty p shells aren't projected on, so their neighbours' counts and shares take in part of that weight.", "The d shell of Yb is wide enough to take in part of the neighbours' states, so its weight in the filled states and at the Fermi level can be too high.", "These states are calculated without spin–orbit coupling, which would split Au 5d, In 5p and Yb 4f.", "The remaining notes are on the crystal's structure and ground state.", "A real form can lie above another if it is made at high pressure or temperature. DFT can also misrank two forms, as r²SCAN puts rutile above anatase, and hcp Co above bcc.", "r²SCAN binds trivalent Yb too weakly, by about 0.6 eV for each Yb atom beyond its usual error, and divalent YbCl₂ by 0.4, in our tests against measurement. It also puts Yb's filled 4f levels too high, which narrows the gap of a compound of divalent Yb or closes it."], "caution": "The crystal's structure or ground state is in some doubt; see the notes after the results.", "values": {"filled_shells": {"Yb 5d": {"electrons_per_atom": 2.1, "centre_eV": -3.73, "lower_mark_eV": -7.2, "upper_mark_eV": -0.5}, "Yb 4f": {"electrons_per_atom": 13.7, "centre_eV": -0.3, "lower_mark_eV": -0.4, "upper_mark_eV": -0.2}, "Au 5d": {"electrons_per_atom": 9.6, "centre_eV": -4.77, "lower_mark_eV": -5.6, "upper_mark_eV": -3.7}, "In 5s": {"electrons_per_atom": 1.1, "centre_eV": -5.75, "lower_mark_eV": -8.2, "upper_mark_eV": -1.3}, "In 5p": {"electrons_per_atom": 2.2, "centre_eV": -3.2, "lower_mark_eV": -6.2, "upper_mark_eV": -0.4}}, "states_at_the_fermi_level_per_eV_per_atom": 0.69, "mean_states_per_eV_per_atom_in_ranges_from_the_fermi_level": {"−1.5 to 0 eV": 2.62, "−0.3 to 0 eV": 5.93, "0 to 0.3 eV": 0.54, "0 to 1.5 eV": 0.36}, "shares_at_the_fermi_level_percent": {"Yb 4f": 45, "In 5p": 21, "Yb 5d": 20, "Au 5d": 6, "In 5s": 2, "the rest": 8}, "states_at_the_fermi_level_per_eV_per_atom_of_its_element": {"Yb 5d": 0.54, "Yb 4f": 1.23, "Au 5d": 0.081, "In 5s": 0.044, "In 5p": 0.57}}, "structure": {"cell": {"a": 6.944}, "sites": [["Yb", "4a", 0, 0, 0], ["Au", "8c", 0.25, 0.25, 0.25], ["In", "4b", 0.5, 0.5, 0.5]], "relaxed_in": "r²SCAN", "starting_structure": "a measured one from the Crystallography Open Database"}, "ground_state": {"method": "r²SCAN", "program": "our DFT code", "energy_above_hull_meV_per_atom": 8, "magnetic_order": "none"}, "notes_on_the_results": {"notes": ["Within 1.5 eV of the Fermi level the density of states, per eV and atom and averaged over about 0.1 eV, is highest (15.82) at −0.30 eV. It stays above half of that from −0.38 to −0.18 eV. Within 1.5 eV of the Fermi level it is lowest (0.25) at +1.05 eV.", "The remaining notes are on the crystal's structure and ground state.", "Another structure of this formula, one from Alexandria in space group P6_3/mmc, lies 7 meV per atom below the crystal.", "Spin–orbit coupling takes the ground state's density of states at the Fermi level from 0.69 to 1.22 per eV per atom. So large a change may come from a sharp peak, and is then unreliable."]}, "run_times": {"this_property": ["Our DFT code, r²SCAN single point with density of states (4 atoms, 9×9×9 k-mesh, 16×16×16 k-mesh for the density of states): 17 s on 4 vCPUs (AMD EPYC)."]}}